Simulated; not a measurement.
{"material": "amorphous B₃₁H₃₀Si₂₆N₁₃ at 1.733 g/cm³", "family": "covalent amorphous films", "design": {"base": "B", "second": "Si", "second_percent": 26, "third": "H", "third_percent": 30, "fourth": "N", "fourth_percent": 13, "packing": 75}, "nominal_atomic_percent": {"B": 31.0, "H": 30.0, "N": 13.0, "Si": 26.0}, "method": "One cell of this glass, which learned potentials quenched from the melt and DFT then relaxed. One cell's values scatter about the glass's. Springs hindered gas molecules from forming while it was hot, and where there is Si they also hinder any O from bonding to C or H. The density is an input. So fast a quench leaves far more dangling bonds than a real film has, and the composition may really crystallise or unmix. VASP then calculated the cells in r²SCAN+rVV10 at one k-point, without spin. A cell counts as relaxed if no force is over 0.15 eV/Å. A learned potential proposes how the ions follow a strain or a field, and directions in which it slides are pinned. That can leave one cell's modulus a fifth too high. The moduli are Voigt's averages, an upper bound. Neighbours are counted within 0.4 Å of the sum of their covalent radii but not across four-membered rings, and their means are over the atoms other than hydrogen. The mean bond length averages each kind of bond's median, and leaves out bonds to hydrogen. The formation energy is from the elements' crystals and molecules, whose runs had their own cutoff and k-meshes, with no correction. The electrons' responses are plain r²SCAN's. The spectrum is of independent electrons on a finer mesh, with the empty bands raised by HSE06's shift. The index is at 633 nm, from ε∞ in a finite field, with that spectrum's dispersion. A defect's absorption can pull a cell's index below √ε∞.", "check_against_measurements": {"summary": "Against measurements on deposited films, at their measured densities, this method's mean error, and its root-mean-square error in a change, were: Young's modulus 15% high and 31% (9 cases, and 4 with no value); index 31% high and 76% (10 cases, and 7 with no value); dielectric constant κ 4% low and 23% (13 cases, and 1 with no value). Over amorphous materials of all sorts, they were 1% high and 2% for 50 bond lengths, and 1% high and 13% for 53 coordination numbers. The index did no better than predicting no change. No formation energy or thermal conductivity was compared.", "properties": {"Young's modulus": {"bar": "missed, with an error in a change of 31%, against a bar of 22% and 143% for predicting no change", "least_change_taken_as_resolved": "37%"}, "dielectric constant κ": {"bar": "missed, with an error in a change of 23%, against a bar of 15% and 40% for predicting no change", "least_change_taken_as_resolved": "27%"}, "mean bond length": {"bar": "missed, with an error in a change of 2.7% among films, against a bar of 2% and 22% for predicting no change", "least_change_taken_as_resolved": "4%"}, "mean coordination number": {"bar": "missed, with an error in a change of 13% (15% among films), against a bar of 10% and 69% for predicting no change", "least_change_taken_as_resolved": "17%"}}, "failed": {"refractive index": "an error in a change of 76%, against a bar of 3.5% and 18% for predicting no change"}}, "caution": "Some of these results are doubtful; see the notes after them.", "atoms_in_the_cell": {"B": 39, "H": 38, "N": 17, "Si": 33}, "density_g_per_cm3": 1.733, "youngs_modulus_gpa": 62.451, "mean_coordination": 4.169, "mean_bond_length_angstrom": 1.886, "formation_energy_ev_per_atom": -0.162, "pressure_gpa": 0.021, "static_dielectric_constant": 8.578, "refractive_index": 2.814, "bulk_modulus_gpa": 42.749, "shear_modulus_gpa": 24.851, "electronic_dielectric_constant": 6.401, "hse06_gap_between_levels_at_gamma_ev": 1.09, "failures": [], "structure_from_the_learned_potential": {"cubic_cell_side_angstrom": 11.59, "positions_angstrom": {"B": [[9.469, 0.011, 5.281], [8.797, 0.339, 1.771], [2.872, 4.248, 10.735], [2.071, 4.664, 1.951], [1.873, 6.793, 11.549], [2.074, 3.535, 0.581], [1.087, 4.172, 10.846], [5.128, 6.394, 4.86], [3.275, 5.861, 11.263], [9.259, 1.941, 2.184], [7.839, 1.085, 3.177], [0.584, 4.384, 0.925], [3.477, 4.554, 0.822], [4.642, 1.219, 4.048], [5.334, 5.341, 8.869], [1.86, 5.64, 10.239], [10.478, 0.682, 2.053], [8.381, 1.307, 4.931], [6.072, 4.238, 4.175], [9.314, 10.358, 4.086], [5.528, 4.722, 6.543], [3.304, 0.99, 10.36], [4.542, 10.365, 3.613], [9.039, 2.45, 3.831], [4.875, 11.204, 5.952], [9.803, 10.704, 2.461], [4.266, 8.763, 5.53], [4.504, 6.964, 7.193], [8.109, 10.808, 2.882], [3.019, 8.936, 7.896], [10.635, 1.91, 3.288], [4.986, 8.053, 2.973], [10.356, 5.167, 7.389], [2.892, 6.131, 1.331], [0.46, 5.751, 11.343], [2.58, 2.184, 6.978], [7.922, 11.292, 4.529], [10.641, 0.092, 3.842], [10.105, 1.578, 4.919]], "H": [[4.448, 2.334, 3.675], [10.582, 4.565, 9.357], [7.587, 1.795, 5.84], [10.231, 9.766, 1.877], [8.329, 0.257, 0.649], [6.431, 3.533, 3.295], [9.066, 2.759, 1.339], [2.8, 3.063, 6.204], [6.754, 1.476, 2.886], [0.263, 11.439, 4.154], [9.804, 11.221, 6.345], [0.491, 3.44, 10.098], [10.836, 7.417, 4.124], [3.477, 7.382, 4.22], [9.514, 9.251, 4.475], [1.801, 6.007, 9.111], [0.525, 7.745, 6.628], [4.531, 4.13, 1.175], [1.881, 7.929, 11.246], [7.018, 10.812, 5.124], [11.289, 4.527, 7.0], [2.185, 4.274, 3.074], [10.435, 5.071, 3.717], [5.504, 5.058, 10.06], [8.732, 3.587, 3.994], [11.016, 6.182, 10.946], [10.762, 2.069, 5.782], [2.459, 2.958, 8.247], [4.275, 6.582, 10.945], [5.025, 11.002, 7.116], [11.199, 3.86, 1.352], [2.142, 10.691, 4.608], [7.282, 10.08, 2.43], [11.351, 0.712, 7.838], [7.262, 7.737, 6.943], [9.696, 5.834, 6.639], [0.02, 2.581, 3.239], [3.56, 6.865, 2.0]], "N": [[4.427, 0.129, 3.185], [5.848, 3.753, 5.515], [5.818, 5.633, 3.901], [4.549, 10.083, 5.068], [2.828, 11.349, 9.665], [3.867, 8.255, 6.836], [4.998, 6.03, 6.203], [0.231, 0.387, 8.682], [5.082, 0.929, 5.393], [5.668, 4.381, 7.908], [1.839, 9.779, 7.609], [10.006, 5.132, 8.75], [4.604, 9.331, 2.578], [4.452, 7.67, 4.418], [2.362, 0.89, 7.039], [3.359, 8.737, 9.306], [4.757, 6.586, 8.544]], "Si": [[0.849, 6.377, 1.704], [8.014, 7.837, 8.229], [6.184, 6.499, 2.403], [3.417, 9.751, 1.246], [0.273, 0.539, 0.579], [10.234, 9.218, 10.536], [2.71, 9.85, 10.515], [2.319, 1.583, 0.554], [9.827, 9.42, 8.187], [0.595, 9.879, 0.062], [11.005, 0.995, 10.062], [8.894, 1.519, 9.321], [3.454, 2.752, 9.468], [6.807, 8.467, 10.217], [3.982, 0.381, 1.505], [7.466, 4.928, 1.297], [0.893, 9.941, 4.342], [1.864, 11.438, 8.243], [0.413, 9.228, 6.714], [7.208, 4.628, 10.684], [8.751, 7.539, 11.298], [8.856, 11.1, 10.597], [5.97, 2.145, 6.174], [6.9, 2.365, 10.269], [8.12, 11.195, 8.152], [6.662, 10.755, 10.051], [4.631, 7.719, 9.813], [10.526, 6.407, 3.079], [8.683, 5.989, 9.479], [5.557, 2.688, 8.406], [1.324, 8.934, 2.119], [5.295, 0.78, 11.156], [8.536, 6.923, 1.933]]}}, "structure_relaxed_by_dft": {"cubic_cell_side_angstrom": 11.59, "positions_angstrom": {"B": [[9.522, 0.086, 5.369], [8.794, 0.362, 1.866], [2.938, 4.263, 10.724], [2.102, 4.656, 1.945], [1.891, 6.801, 11.564], [2.134, 3.528, 0.565], [1.153, 4.165, 10.834], [5.044, 6.342, 4.848], [3.312, 5.887, 11.246], [9.272, 1.966, 2.243], [7.856, 1.122, 3.256], [0.631, 4.368, 0.916], [3.521, 4.582, 0.822], [4.708, 1.173, 4.048], [5.371, 5.392, 8.846], [1.892, 5.66, 10.237], [10.49, 0.704, 2.131], [8.398, 1.368, 4.996], [6.048, 4.205, 4.213], [9.354, 10.402, 4.197], [5.467, 4.707, 6.554], [3.273, 1.011, 10.312], [4.56, 10.32, 3.593], [9.046, 2.506, 3.882], [4.874, 11.145, 5.946], [9.818, 10.727, 2.553], [4.205, 8.723, 5.504], [4.398, 6.931, 7.167], [8.129, 10.832, 2.995], [2.949, 8.906, 7.882], [10.649, 1.971, 3.343], [4.988, 8.01, 2.957], [10.475, 5.254, 7.354], [2.9, 6.156, 1.327], [0.483, 5.725, 11.338], [2.196, 1.729, 6.141], [7.959, 11.349, 4.635], [10.669, 0.147, 3.911], [10.131, 1.663, 4.986]], "H": [[4.532, 2.292, 3.68], [10.713, 4.564, 9.293], [7.641, 1.858, 5.936], [10.227, 9.778, 1.959], [8.321, 0.262, 0.762], [6.437, 3.496, 3.356], [9.13, 2.766, 1.372], [2.273, 2.591, 5.354], [6.764, 1.504, 2.978], [0.294, 11.577, 4.247], [9.882, 11.338, 6.447], [0.551, 3.429, 10.092], [10.821, 7.455, 4.119], [3.433, 7.369, 4.142], [9.535, 9.292, 4.602], [1.814, 6.04, 9.108], [0.496, 7.701, 6.539], [4.577, 4.181, 1.201], [1.858, 7.946, 11.267], [7.078, 10.862, 5.264], [11.425, 4.654, 6.938], [2.237, 4.266, 3.069], [10.371, 5.12, 3.799], [5.631, 5.195, 10.053], [8.745, 3.65, 4.035], [11.032, 6.128, 10.926], [10.758, 2.185, 5.859], [2.502, 3.171, 8.221], [4.341, 6.619, 11.011], [4.955, 10.944, 7.122], [11.255, 3.792, 1.307], [2.104, 10.718, 4.636], [7.325, 10.061, 2.57], [11.265, 0.699, 7.9], [7.304, 7.607, 6.903], [9.814, 5.951, 6.63], [0.018, 2.669, 3.255], [3.601, 6.884, 1.984]], "N": [[4.46, 0.094, 3.178], [5.788, 3.712, 5.548], [5.816, 5.603, 3.938], [4.543, 10.037, 5.052], [2.801, 11.342, 9.6], [3.771, 8.226, 6.804], [4.864, 5.975, 6.188], [0.164, 0.361, 8.732], [5.115, 0.887, 5.414], [5.72, 4.417, 7.918], [1.748, 9.717, 7.623], [10.119, 5.144, 8.707], [4.595, 9.29, 2.549], [4.405, 7.635, 4.385], [2.138, 0.776, 6.956], [3.328, 8.729, 9.294], [4.701, 6.593, 8.523]], "Si": [[0.855, 6.344, 1.705], [8.02, 7.757, 8.208], [6.26, 6.494, 2.455], [3.415, 9.745, 1.232], [0.271, 0.564, 0.649], [10.286, 9.206, 10.499], [2.711, 9.866, 10.505], [2.349, 1.572, 0.523], [9.797, 9.39, 8.186], [0.612, 9.908, 0.107], [10.955, 1.003, 10.126], [8.876, 1.5, 9.297], [3.387, 2.79, 9.368], [6.822, 8.453, 10.161], [4.03, 0.377, 1.49], [7.445, 4.911, 1.324], [0.842, 9.988, 4.317], [1.751, 11.365, 8.264], [0.34, 9.182, 6.673], [7.277, 4.622, 10.701], [8.763, 7.574, 11.278], [8.859, 11.074, 10.619], [5.952, 2.125, 6.243], [6.912, 2.351, 10.292], [8.094, 11.18, 8.113], [6.682, 10.749, 10.084], [4.621, 7.735, 9.786], [10.523, 6.417, 3.092], [8.78, 5.963, 9.476], [5.557, 2.727, 8.452], [1.325, 8.929, 2.154], [5.259, 0.782, 11.096], [8.567, 6.91, 1.897]]}}, "notes_on_the_results": {"known_limit": "A later test found that the cells of amorphous B₃₁H₃₀Si₂₆N₁₃ at 1.733 g/cm³ (a packing of 75) have partly unmixed. On average, Si is 47% of the atoms in a cell's richer half and 10% in the other, where a random mix would give about 32% and 20%. The means over the cells may therefore depend on their size, and needn't be a uniform film's. "}, "run_times": ["melt and quenches on learned NEPs in LAMMPS, and an anneal on PET-MAD-S 1.6, 6 runs (127 atoms): 6,360 to 8,201 s each on 4 vCPUs (AMD EPYC).", "r²SCAN+rVV10 relaxation in VASP, 6 runs (127 atoms): 679 to 1,544 s each on 16 vCPUs (AMD EPYC, Intel Xeon).", "r²SCAN response to a field in VASP, 4 runs (127 atoms): 794 to 2,305 s each on 16 vCPUs (AMD EPYC, Intel Xeon).", "r²SCAN+rVV10 force constants in VASP, 3 runs (127 atoms): 676 to 980 s each on 16 vCPUs (AMD EPYC, Intel Xeon).", "r²SCAN+rVV10 elastic constants in VASP, 6 runs (127 atoms): 693 to 1,803 s each on 16 vCPUs (AMD EPYC, Intel Xeon).", "HSE06 levels in VASP, 4 runs (127 atoms): 98 to 156 s each on 16 vCPUs (AMD EPYC, Intel Xeon).", "r²SCAN optical spectrum in VASP, 4 runs (127 atoms): 503 to 842 s each on 16 vCPUs (AMD EPYC).", "r²SCAN+rVV10 force constants in VASP, with no result: 645 s on 16 vCPUs (AMD EPYC)."]}